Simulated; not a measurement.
{"fragment": "AlCl", "formula": "AlCl", "face": "NiAl(110)", "about": "Part of a network of reactions for the thermal atomic layer deposition of NiAl on itself. The slab was cut from the crystal at rev-vdW-DF2's lattice (a = 2.881 Å), and is 6.2 Å thick, with its lowest 50% of atoms held and Al and Ni outermost. In rev-vdW-DF2 it had the lowest surface energy of 8 endings of 5 low-index faces that aren't polar, each in its smallest cell, at chemical potentials midway between those of the film's equilibria with its two neighbouring solids. In rev-vdW-DF2's tests of this slab with Cl, CO and an adatom, a finer k-mesh than the energies' moved an energy of adsorption by up to 0.02 eV (1.2%), a wider cell (where the site was the same) by 0.01 eV (1.1%), and more held layers by 0.04 eV (2.9%), where the percentages are of those energies' mean size.", "method": "Plane-wave PAW DFT. rev-vdW-DF2 made the structures and vibrations, from starts that learned potentials proposed, and r²SCAN+rVV10, optB88-vdW and RPBE are single points on those structures. optB88-vdW is close kin to rev-vdW-DF2, so their agreement shows little, and RPBE has no dispersion, so it binds large fragments too weakly. A star marks what is adsorbed. Each fragment is alone in its cell on a clean face, where a film that grows is crowded and rough. Energies are electronic, with no zero-point energy unless they say so. The slab is Al32Ni32, with its lowest 32 atoms held, in a cell of 0.94 nm² by 25 Å, with a dipole correction. Its k-mesh is 2×2 shifted for structures and 3×3 for energies, which are extrapolated from a Gaussian smearing of 0.2 eV. Each energy had a search for lower electronic states. rev-vdW-DF2's also tested for a magnet, and the other methods have spin only where it found one. Free molecules and solids were relaxed in rev-vdW-DF2 too, in cells and meshes of their own, and each method has one cutoff for them and the slab. Atoms count as bonded within 1.22 times the sum of their covalent radii plus 0.1 Å, and hollows of different stacking aren't told apart. Wavenumbers are with the slab held still, so by the reduced mass the stretch of a bond to one of its atoms is too low, by up to about half where that atom is much the lighter.", "search": "The learned potential PET-MAD relaxed 40 starts, which were made by docking it at random sites. It then tried 16 changes to the lowest. Another learned potential relaxed 48 more starts. DFT relaxed 3 of the proposed structures. Its state came from none of those searches' starts, but from a second search or a saddle's descent.", "known_errors": ["Against 9 binding energies of H, O and small molecules on Ru, Rh and Ir, derived from measurements, the mean absolute error was 0.33 eV (29% of the mean size) in rev-vdW-DF2, 0.49 (43%) in r²SCAN+rVV10, 0.33 (29%) in optB88-vdW and 0.29 (25%) in RPBE. In rev-vdW-DF2, all of them were too strong. RPBE's error is mostly that of NH₃ and two alkanes, which it binds too weakly or not at all. In rev-vdW-DF2, 7 differences between them of over 0.2 eV (0.61 on average) were 25% off, and 100% had the right sign. So rev-vdW-DF2 missed our pass mark (0.2 eV and 25%, with differences under 50% off and 85% right in sign). Trends between faces are barely tested. No measured case had a halogen, a precursor or a large ligand, or was on Mo or a compound.", "In all 26 whole reactions that were checked against tabulated enthalpies (of metal halides, carbonyls and RuO₄), all four methods put the way from the gaseous precursor to the film too far uphill, by a mean 1.6 to 1.9 eV a molecule (47% to 57% of the mean size). Their spread doesn't show this error, and how it's shared among the steps is unknown.", "A random 75 early fragments were searched again, about three times as hard and from another seed. In rev-vdW-DF2 that found a state over 0.1 eV lower (3% of a mean formation energy) in 6 of them, by at most 0.8 eV. The larger ones among them had had about 50 to 65 starts on PET-MAD, where later ones have 112."], "adsorption_energy_eV": {"reaction": "AlCl(g) → AlCl*", "rev-vdW-DF2": -2.33, "r²SCAN+rVV10": -2.87, "optB88-vdW": -2.26, "RPBE": -2.01, "range": "0.86 eV, 36% of their mean size (0.61 eV without RPBE)", "signs": "agree"}, "formation_energy_eV": {"reaction": "Al(solid) + HCl(g) → AlCl* + 0.5 H2(g)", "rev-vdW-DF2": -1.94, "r²SCAN+rVV10": -2.11, "optB88-vdW": -2.06, "RPBE": -1.67, "range": "0.44 eV, 23% of their mean size (0.17 eV without RPBE)", "signs": "agree"}, "desorption": {"about": "Whole, by detailed balance with an ideal gas, assuming that every collision sticks with no barrier, on 15 sites a nm². It may react sooner. The adsorbate's atoms vibrate harmonically on a rigid slab, with imaginary modes and those under 50 cm⁻¹ raised to that, which understates the entropy of what is loosely bound.", "°C": [200, 300, 400], "rev-vdW-DF2_zero_point_change_on_adsorbing_eV": 0.04, "free_energy_of_adsorption_at_10_Pa_eV": {"rev-vdW-DF2": [-1.16, -0.92, -0.69], "r²SCAN+rVV10": [-1.7, -1.47, -1.23], "optB88-vdW": [-1.08, -0.85, -0.62], "RPBE": [-0.84, -0.6, -0.37]}, "log10_rate_constant_per_s": {"rev-vdW-DF2": [-8.3, -4.1, -1.2], "r²SCAN+rVV10": [-14.1, -8.9, -5.3], "optB88-vdW": [-7.5, -3.5, -0.7], "RPBE": [-4.9, -1.3, 1.1], "range": [9.2, 7.6, 6.4], "range_without_RPBE": [6.6, 5.4, 4.6]}}, "in_rev-vdW-DF2": {"bonded": "Al to 2 Al and 2 Ni", "bonds_to_the_slab_Å": {"Al1–Ni(s)": [2.35, 2.35], "Al1–Al(s)": [2.79, 2.79]}, "own_bonds_Å": {"Al1–Cl2": 2.1}, "bader_charge_e": 0.67, "bader_charges_e": {"Al1": 1.47, "Cl2": -0.8}, "work_function_eV": {"clean": 4.89, "with_it": 5.18}, "d_band_centre_of_the_bonded_atoms_when_clean_eV": -1.53, "largest_move_of_a_slab_atom_Å": 0.1, "wavenumbers_cm-1": "41 49 152 158 183 558", "structure_Å": "Al1 0.00 0.00 1.76; Cl2 0.00 0.00 3.86; Al(s) -1.74 1.23 -0.05; Al(s) 1.74 -1.23 -0.05; Ni(s) 0.82 1.16 -0.11; Ni(s) -0.82 -1.16 -0.11"}, "run_times": ["a search for a fragment's poses with the learned potential PET-MAD (66 atoms): 105 s on 16 vCPUs (AMD EPYC).", "relaxations with a learned potential, and not DFT (66 atoms): 5 s on one shared H100.", "rev-vdW-DF2 relaxation of a slab, 4 runs (64 to 66 atoms): 23 to 172 s each on 16 vCPUs (AMD EPYC).", "rev-vdW-DF2 single point on a slab, with a search for lower electronic states, 3 runs (64 to 66 atoms): 12 to 166 s each on 16 vCPUs (AMD EPYC).", "r²SCAN+rVV10 single point on a slab, with a search for lower electronic states, 2 runs (64 to 66 atoms): 68 to 90 s each on 16 vCPUs (AMD EPYC).", "optB88-vdW single point on a slab, with a search for lower electronic states, 2 runs (64 to 66 atoms): 25 to 32 s each on 16 vCPUs (AMD EPYC).", "RPBE single point on a slab, with a search for lower electronic states, 2 runs (64 to 66 atoms): 17 to 32 s each on 16 vCPUs (AMD EPYC, Intel Xeon).", "rev-vdW-DF2 force constants of an adsorbate by finite differences in the DFT code (66 atoms): 242 s on 16 vCPUs (Intel Xeon)."]}